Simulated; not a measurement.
{"formula": "IrIn3Sn", "space_group": "C2/m", "property": "Bader charges", "method": {"name": "r²SCAN, with Bader's analysis of the density", "program": "our DFT code", "known_error": "In our tests on over 100 crystals, our DFT code's and VASP's mean charges of an element differed by 0.01 e in the median, and by about 0.3 e at most, in perchlorates, where our DFT code's match a calculation with all the electrons."}, "notes": ["Sites are numbered by element in the order of the structure's list, and are given only where an element's atoms differ by 0.05 e or more.", "A Bader charge is not an oxidation state: in a salt it's usually smaller, and in an alloy it also counts how the atoms share the space.", "Our own script averages the atoms' charges, and gives any maximum of the density on a bond between two like atoms of a non-metal or metalloid to those atoms.", "Electrons between the atoms, as in an electride, count as an atom's unless the density has a maximum there.", "The values leave out spin–orbit coupling.", "The remaining notes are on the crystal's structure and ground state.", "r²SCAN puts grey tin, the reference for Sn, about 0.1 eV per atom too far below white tin, the metal (against the real difference in Mehl et al., arXiv:2010.07168). So a metal's formation energy can be about 0.1 eV too high for each Sn atom, as our fit to measured intermetallics also finds, with a wide scatter. That changes its energy above the hull only where elemental Sn is a competing phase."], "structure": {"cell": {"a": 10.689, "b": 8.35, "c": 6.774, "beta": 127.12}, "sites": [["Ir", "4i", 0.2427, 0, 0.1208], ["In", "4i", 0.4433, 0, 0.658], ["In", "8j", 0.2242, 0.1877, 0.7598], ["Sn", "4i", 0.0628, 0, 0.278]], "relaxed_in": "r²SCAN", "starting_structure": "a calculated one from the Alexandria database"}, "values": {"mean_charges_e": {"Ir": -1.37, "In": 0.38, "Sn": 0.24}, "charges_of_unlike_sites_e": {"In1": 0.34, "In2": 0.4}, "mean_basin_volumes_Å3": {"Ir": 24.5, "In": 23.6, "Sn": 25.2}}, "ground_state": {"method": "r²SCAN", "program": "our DFT code", "energy_above_hull_meV_per_atom": 126, "magnetic_order": "none"}, "run_times": {"this_property": ["Our DFT code, r²SCAN single point with Bader charges (10 atoms, 360 k-points): 16 s on 16 vCPUs (Intel Xeon)."]}}